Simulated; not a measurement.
{"formula": "Th6AsP2S3", "space_group": "C2/m", "property": "Bader charges", "method": {"name": "r²SCAN, with Bader's analysis of the density", "program": "our DFT code", "known_error": "In our tests on over 100 crystals, our DFT code's and VASP's mean charges of an element differed by 0.01 e in the median, and by about 0.3 e at most, in perchlorates, where our DFT code's match a calculation with all the electrons."}, "notes": ["A Bader charge is not an oxidation state: in a salt it's usually smaller, and in an alloy it also counts how the atoms share the space.", "Our own script averages the atoms' charges, and gives any maximum of the density on a bond between two like atoms of a non-metal or metalloid to those atoms.", "Electrons between the atoms, as in an electride, count as an atom's unless the density has a maximum there.", "The values leave out spin–orbit coupling."], "values": {"mean_charges_e": {"Th": 1.81, "As": -1.85, "P": -2.0, "S": -1.66}, "mean_basin_volumes_Å3": {"Th": 23.1, "As": 28.9, "P": 27.0, "S": 24.9}}, "structure": {"cell": {"a": 17.896, "b": 4.129, "c": 8.214, "beta": 102.57}, "sites": [["Th", "4i", 0.1675, 0, 0.5806], ["Th", "4i", 0.1693, 0, 0.0881], ["Th", "4i", 0.4981, 0, 0.7421], ["As", "2a", 0, 0, 0], ["P", "4i", 0.3327, 0, 0.6667], ["S", "2c", 0, 0, 0.5], ["S", "4i", 0.3352, 0, 0.167]], "relaxed_in": "r²SCAN", "starting_structure": "a calculated one from the Alexandria database"}, "ground_state": {"method": "r²SCAN", "program": "our DFT code", "energy_above_hull_meV_per_atom": 6, "magnetic_order": "none"}, "run_times": {"this_property": ["Our DFT code, r²SCAN single point with Bader charges (12 atoms, 288 k-points): 19 s on 16 vCPUs (Intel Xeon)."]}}